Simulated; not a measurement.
{"formula": "Rb3MnF7", "space_group": "P4/mbm", "property": "electric field gradients and quadrupole couplings", "method": {"name": "r²SCAN+U (U = 1.7 eV on Mn)", "program": "dft", "known_error": "In our tests on 74 crystals, none a known magnet or with a U, 83 quadrupole couplings lay typically 10% from the measured ones, but small ones can be far off, and in four salts with nearly degenerate d orbitals Fe's Mössbauer splittings were mostly 1.6 to 3 times too large."}, "notes": ["The gradients are for atoms at rest. Vzz is the tensor's principal value of largest size. A coupling is the size of eQVzz/h, for the isotope's tabulated quadrupole moment Q (Stone, IAEA, INDC(NDS)-0833, 2021). A site's number counts its element's sites in the structure's order.", "The gradients are those of the magnetic state, whose order, uneven filling of the orbitals or slight distortion can give a site a gradient or an asymmetry that the structure's symmetry forbids. Where it makes a site's atoms differ, the largest is given. An NQR line leaves out the hyperfine field of that order, which would split it.", "The remaining notes are on the crystal's structure and ground state.", "In our tests on five chlorides and bromides, the gap in r²SCAN with a U was up to 1.5 eV too narrow. We have tested no fluoride, whose gap may be several eV too narrow.", "r²SCAN+U can choose the wrong magnetic order, or give one to a crystal that really has none."], "caution": "The crystal's structure or ground state is in some doubt; see the notes after the results.", "structure": {"cell": {"a": 7.989, "c": 5.881}, "sites": [["Rb", "2a", 0, 0, 0], ["Rb", "4h", 0.1897, 0.6897, 0.5], ["Mn", "2d", 0, 0.5, 0], ["F", "2b", 0, 0, 0.5], ["F", "4g", 0.1601, 0.6601, 0], ["F", "8k", 0.3881, 0.8881, 0.2207]], "relaxed_in": "r²SCAN+U (U = 1.7 eV on Mn)", "starting_structure": "a measured one from the Crystallography Open Database"}, "values": {"sites": {"Rb1": {"Vzz_1e21_V_per_m2": -2.79, "asymmetry": 0.0, "isotope": "87Rb", "quadrupole_coupling_size_MHz": 9.01, "highest_NQR_line_MHz": 4.5}, "Rb2": {"Vzz_1e21_V_per_m2": -1.04, "asymmetry": 0.07, "isotope": "87Rb", "quadrupole_coupling_size_MHz": 3.37, "highest_NQR_line_MHz": 1.68}, "Mn": {"Vzz_1e21_V_per_m2": 0.44, "asymmetry": 0.77, "Vzz_axis": "at right angles to c", "isotope": "55Mn", "quadrupole_coupling_size_MHz": 3.48, "highest_NQR_line_MHz": 0.955}, "F1": {"Vzz_1e21_V_per_m2": 0.4, "asymmetry": 0.0}, "F2": {"Vzz_1e21_V_per_m2": 12.6, "asymmetry": 0.03}, "F3": {"Vzz_1e21_V_per_m2": 13.2, "asymmetry": 0.07}}}, "ground_state": {"method": "r²SCAN+U", "program": "dft", "energy_above_hull_meV_per_atom": 0, "magnetic_order": "ferromagnetic", "kind_of_order_is_decided_in_this_method": false}, "notes_on_the_results": {"notes": ["By Löwdin's projections, Mn's d orbitals hold 4.77 electrons, and dxy + dx²−y² − (dxz + dyz)/2 − dz² is 0.00, with z along the axis of Vzz. These counts move charge from anions to cations, so they compare only between sites with like neighbours, and to about 0.03 electron. A positive imbalance makes Vzz more positive, but uneven p orbitals, which aren't counted, often outweigh it.", "The remaining notes are on the crystal's structure and ground state.", "The magnetic order is undecided, since the lowest states are too close to rank with confidence."]}, "run_times": {"this_property": ["r²SCAN+U single point with electric field gradients (22 atoms, 128 k-points, spin-polarised): 21 s on 16 vCPUs (AMD EPYC).", "r²SCAN+U single point (22 atoms, 128 k-points, spin-polarised): 28 s on 16 vCPUs (AMD EPYC).", "Together these used 13 vCPU-minutes."]}}